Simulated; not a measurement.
{"formula": "Zr8FeRh3", "space_group": "C222", "property": "magnetocrystalline anisotropy and orbital moments", "method": {"name": "r²SCAN with spin–orbit coupling, in the projected form, by second variation, summed by tetrahedra", "program": "dft", "known_error": "On 20 ferromagnetic metals in our tests, given their measured structures and orders, it had the measured easy direction for 16 and the anisotropy constant within a factor of two for 10, but another order can reverse its sign. r²SCAN has no unique form for spins that can tilt. On 60 random magnets with small cells, in the DFT code but with smearing, older PAW data and coarser k-meshes, the spin–orbit part in its multicollinear form, which we trust less, differed from the projected form's by a median of 21%, and had the other sign for 6. In the projected form, second variation came within 10% of self-consistent runs for 56 of the 58 of those that had both."}, "notes": ["The anisotropy is for 0 K, and includes the dipolar energy. We haven't tested the orbital moments against measurements.", "An element's sites are numbered as they come in the structure.", "The remaining notes are on the crystal's structure and ground state.", "r²SCAN puts the magnetic metals Cr, Fe and Co too low in energy beside many of their compounds, so one that has been made can seem unstable, most of all where that element is among its competing phases.", "r²SCAN can give a metal moments that are too large, or that the real one lacks, and can choose the wrong order."], "caution": "Some of these results are doubtful; see the notes after them.", "values": {"anisotropy_constant_MJ_per_m3": 0.039, "anisotropy_energy_meV_per_magnetic_atom": 0.058, "easy_axis": "b", "hard_axis": "a", "direction_is_clear_of_the_k_point_error": false, "spin_magnetisation_T": 0.11, "orbital_moments_μB": {"spins along b": {"Zr1": -0.001, "Zr2": -0.004, "Fe": 0.053, "Rh1": 0.007, "Rh3": 0.002}, "spins along c": {"Zr1": -0.01, "Zr2": -0.005, "Fe": 0.049, "Rh1": 0.007, "Rh3": 0.002}}}, "structure": {"cell": {"a": 5.547, "b": 9.161, "c": 9.299}, "sites": [["Zr", "4k", 0.25, 0.25, 0.0867], ["Zr", "4k", 0.25, 0.25, 0.4147], ["Zr", "8l", 0.249, 0.0826, 0.7507], ["Fe", "2a", 0, 0, 0], ["Rh", "2b", 0, 0.5, 0], ["Rh", "2c", 0.5, 0, 0.5], ["Rh", "2d", 0, 0, 0.5]], "relaxed_in": "r²SCAN", "starting_structure": "a calculated one, made by putting other elements into a structure from the Materials Project or the Crystallography Open Database and relaxing it with the learned potential PET-OMat"}, "ground_state": {"method": "r²SCAN", "program": "dft", "energy_above_hull_meV_per_atom": 37, "magnetic_order": "ferromagnetic", "kind_of_order_is_decided_in_this_method": false}, "notes_on_the_results": {"notes": ["Spin–orbit coupling is added to the collinear state by second variation. In r²SCAN the spin moments within atomic spheres are Zr1 −0.16, Zr2 0.06, Fe 2.45, Rh1 0.05, Rh3 0.05 μB.", "The easiest direction comes out as b. Spins along c cost 0.058 meV per magnetic atom more, and along a, the hardest, 0.748. The barrier between the first two is K = 0.039 MJ/m³, to within about 0.043 from the k-points and how they are summed. K is too near its error, so which direction is easier isn't settled.", "In meV per magnetic atom, the energy along c less that along b is made of +0.0323 from spin–orbit coupling in second variation with smearing, +0.0301 from removing the smearing and −0.0042 from the dipolar fields between the atoms (without a sample's shape). Half the change in each element's spin–orbit energy is Zr −0.0418, Fe +0.0663, Rh +0.0119. That splits what two elements cause together equally between them, and would add up to the first part if second order were exact. The shares leave out what removing the smearing adds, so they are at best a rough guide to which element causes the anisotropy.", "Orbital moments are means over a site's atoms, projected on orthogonalised (Löwdin) atomic orbitals, in second variation, and positive where parallel to the atom's spin.", "The anisotropy field 2|K|/M would be 0.92 T and the hardness 2.07, but no field, magnetic hardness or energy product is given as a value, since K's sign isn't settled.", "The dipolar part is summed over the spin density of the run without spin–orbit coupling. It leaves out each atom's field on itself, taking an atom to be all the points that lie nearest to it. With touching spheres as the atoms, it would be −0.005 meV per magnetic atom, in place of −0.004.", "In its projected form, r²SCAN sees the spin density only along the direction that is being tested, so a tilt of the spins away from that direction has no exchange field.", "The finest k-mesh has 4,860 points. The directions' energies are summed on it by tetrahedra, which have no smearing but converge more slowly with the k-mesh. The density, the spin and orbital moments and the elements' shares have a Gaussian smearing of 0.1 eV. The PAW data and the cutoff, of 561 eV, are the defaults of the DFT code.", "The remaining notes are on the crystal's structure and ground state.", "The magnetic order is undecided, since the lowest states are too close to rank with confidence."]}, "run_times": {"this_property": ["r²SCAN single point (12 atoms, 180 k-points, spin-polarised): 61 s on 8 vCPUs (Intel Xeon).", "NumPy and SciPy, dipolar sum over the spin density: 7 s on 8 vCPUs (Intel Xeon).", "r²SCAN single point with force-theorem magnetic anisotropy, continued from the converged state, 2 runs (12 atoms, 180 k-points, spin-polarised): 5.8 min (1,440-point k-mesh for the non-self-consistent bands) and 14 min (4,860-point k-mesh for the non-self-consistent bands) on 8 vCPUs (Intel Xeon).", "Together these used 2.8 vCPU-hours."]}}